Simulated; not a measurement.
{"formula": "CaPd2P2", "space_group": "P4/nmm", "property": "electric field gradients and quadrupole couplings", "method": {"name": "r²SCAN", "program": "dft", "known_error": "In our tests on 74 crystals, 83 quadrupole couplings of various elements lay typically 10% from the measured ones, and within 25% four times in five, though small ones can be far off."}, "notes": ["The gradients are for atoms at rest. Vzz is the tensor's principal value of largest size. A coupling is the size of eQVzz/h, for the isotope's tabulated quadrupole moment Q (Stone, IAEA, INDC(NDS)-0833, 2021). A site's number counts its element's sites in the structure's order."], "caution": "Some of these results are doubtful; see the notes after them.", "structure": {"origin_choice": 2, "cell": {"a": 4.213, "c": 9.711}, "sites": [["Ca", "2c", 0.25, 0.25, 0.254], ["Pd", "2a", 0.75, 0.25, 0], ["Pd", "2c", 0.25, 0.25, 0.6224], ["P", "2b", 0.75, 0.25, 0.5], ["P", "2c", 0.25, 0.25, 0.8646]], "relaxed_in": "r²SCAN", "starting_structure": "a guess, made by putting other elements into a structure that a learned potential had relaxed, and scaling its cell"}, "values": {"sites": {"Ca": {"Vzz_1e21_V_per_m2": 0.25, "asymmetry": 0.0, "Vzz_axis": "along c", "isotope": "43Ca", "quadrupole_coupling_size_MHz": 0.252, "highest_NQR_line_MHz": 0.054}, "Pd1": {"Vzz_1e21_V_per_m2": null}, "Pd2": {"Vzz_1e21_V_per_m2": null}, "P1": {"Vzz_1e21_V_per_m2": -4.68, "asymmetry": 0.0}, "P2": {"Vzz_1e21_V_per_m2": 0.38, "asymmetry": 0.0}}}, "ground_state": {"method": "r²SCAN", "program": "dft", "energy_above_hull_meV_per_atom": 94, "magnetic_order": "none"}, "notes_on_the_results": {"notes": ["In 10²¹ V/m², Vzz comes out as +0.29 (asymmetry 0.00) at Pd1 and −1.74 (asymmetry 0.00) at Pd2. That isn't given as a value, since it's what is left of large parts that cancel, on which our codes have disagreed.", "At P1 and P2, a coarser mesh of k-points may change the gradient by up to a quarter, or by 0.04 × 10²¹ V/m² where it is small.", "The remaining notes are on the crystal's structure and ground state.", "The crystal lies 94 meV per atom above another structure of this formula, one from the Materials Project in space group I4/mmm."]}, "run_times": {"this_property": ["r²SCAN single point with electric field gradients, 2 runs (10 atoms): 10 s (1,152 k-points) and 21 s (2,352 k-points) on 16 vCPUs (Intel Xeon)."]}}